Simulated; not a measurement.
{"material": "amorphous SiO₂/largely crystalline HfO₂ with an oxide layer of 50% Hg and 50% Lu", "family": "dipole layers between amorphous silica and largely crystalline hafnia", "design": {"dopant": "Lu", "codopant": "Hg", "share": 50}, "added_cations_1e14_per_cm2": {"Hg": 3.63, "Lu": 3.63}, "method": "Learned potentials made this structure. NEP89 quenched the two films, and PET-MAD relaxed them, and then, with every mass set to 25 u, melted the middle of the stack at 5000 K, held it at 3200 K for 4.5 ps, cooled it to 1400 K in 9 ps and then to 100 K, and relaxed it. r²SCAN at 500 eV (PAW, Γ point, dipole correction) then relaxed it for up to 12 steps, towards 0.12 eV/Å. Atoms tagged 0 stayed where the potentials put them, and those tagged 2 moved as one body. The undoped stacks' and crystalline oxides' values were calculated beforehand in the DFT code, with the same PAW files. A threshold shift is the vacuum step of a blank, which is the same stack with a layer of HfO₂, less this stack's.", "check_against_measurements": "This method missed its check: for six elements, differences between mean shifts were 0.32 V off, where 0.25 was allowed and predicting no change gives 0.44. That supports a large change's direction, and not its size. The other quantities are unchecked. No measured shift was compared for Hg. No measured shift was compared for Lu.", "limits": "There is no silicon channel, gate metal or fixed charge, and the layer was put at the interface by hand. The potentials have no explicit long-range electrostatics. PET-MAD's energies favour large dipoles more than r²SCAN's do, so it probably exaggerates differences between layers. The slab's free faces can set its gap. The melt's height is fixed by an assumed volume for each oxide, which the added thickness mostly repeats.", "note": "This is one small glass. Its step scatters from glass to glass by 0.6 to 1.2 V, depending on the layer, so only the mean of many is a prediction. A state's shares are as the DFT code divides it among the atoms, and another division would give other shares.", "zero_of_the_shifts": "The blank only adds HfO₂ to HfO₂, which should shift nothing, yet its vacuum step lies 0.26 ± 0.05 V from that of the stack with no layer, for an unknown cause. So the zero of these shifts is unsure by about that much, and those from the blank were mostly more negative than the measured ones.", "r2SCAN": {"vacuum_step_hafnia_less_silica_eV": -1.404, "slab_gap_eV": 2.082, "highest_filled_state_shares": {"O": 0.95, "Si": 0.0, "Hf": 0.05, "Hg": 0.0, "Lu": 0.0}, "lowest_empty_state_shares": {"O": 0.49, "Si": 0.01, "Hf": 0.04, "Hg": 0.46, "Lu": 0.01}, "threshold_shift_V": -0.298, "largest_force_left_eV_per_angstrom": 0.877, "dopants": {"Hg": {"effective_coordination_number": 2.45, "oxygen_bond_angstrom": 2.092, "share_of_its_oxygens_on_Si": 0.7, "share_of_its_oxygens_on_Hf": 0.3}, "Lu": {"effective_coordination_number": 5.21, "oxygen_bond_angstrom": 2.2, "share_of_its_oxygens_on_Si": 0.53, "share_of_its_oxygens_on_Hf": 0.53}}, "Si_O_Si_bridges": 39, "oxygens_on_one_Si": 18, "O_O_bonds": 0}, "structure_from_the_learned_potentials": {"cell_angstrom": [10.5, 10.5, 29.0], "elements": "O O O O O Si Si Si Si O Si Si O O O O O O O O Si Si O O Si Si O O O O Si O O Si Si O O Si O O Si Si Si Si O Si O O O O O O Si Si O O O Si O O O O O Si O O O O O Si O O Hf O Hf Hf Hf Hf O O O O O O O O O O O Hf O O O O O O O O O O O O O O Hf Hf Hf O O O O O Hf Hf Hf O O O O O Hf Hf Hf Hf Hf Hf O Hf O Hf Hf O O O O O Hf Hf O O Hf O O O Hg O Hg O O Lu O Hg Lu Lu Lu O O O O Hg O O", "tags": "011010011110010011100101011000111100001111111011100001110000000000111001221111211121211221222121121212211212212121211212122122221122111121222112111111111111111111", "positions_angstrom": [[1.5, 6.109, 8.536], [0.502, 2.448, 11.706], [8.071, 1.629, 12.158], [9.453, 1.032, 5.209], [9.545, 9.93, 16.409], [4.208, 8.184, 6.214], [9.647, 2.476, 6.004], [9.868, 6.2, 13.896], [9.953, 10.339, 14.89], [6.297, 0.943, 10.408], [8.14, 4.571, 9.38], [3.072, 6.487, 8.402], [7.533, 4.379, 7.905], [7.278, 8.924, 11.988], [8.498, 3.562, 5.59], [2.8, 2.696, 7.528], [2.135, 1.425, 9.78], [0.823, 6.343, 13.223], [4.214, 9.546, 10.767], [9.347, 2.106, 7.567], [7.524, 4.675, 6.319], [7.938, 8.68, 13.436], [7.769, 8.031, 7.647], [2.52, 7.988, 11.948], [6.704, 9.218, 7.677], [10.481, 6.515, 8.814], [7.105, 8.352, 14.787], [3.265, 4.152, 5.444], [8.193, 6.123, 5.934], [9.105, 8.671, 5.407], [1.934, 1.847, 11.353], [5.018, 3.526, 13.252], [8.898, 0.672, 9.743], [5.986, 3.902, 14.529], [9.963, 10.041, 5.72], [0.976, 9.902, 5.201], [5.645, 8.907, 6.492], [2.952, 1.328, 8.392], [7.348, 5.719, 10.2], [2.204, 0.545, 12.337], [3.994, 7.934, 11.108], [2.357, 6.739, 13.057], [7.788, 1.581, 10.617], [3.438, 3.838, 12.904], [10.411, 7.605, 9.982], [2.338, 2.895, 5.971], [7.978, 3.118, 10.072], [3.712, 6.906, 9.865], [5.044, 7.417, 12.2], [3.351, 7.867, 7.567], [0.69, 3.065, 5.839], [9.98, 10.101, 7.342], [4.397, 5.188, 6.082], [5.23, 10.396, 9.807], [5.988, 9.14, 9.108], [2.845, 7.644, 14.34], [5.934, 4.643, 5.879], [2.359, 10.478, 5.816], [3.961, 5.355, 7.65], [3.424, 9.337, 5.394], [2.252, 0.192, 7.448], [2.692, 1.472, 5.221], [4.458, 0.77, 8.656], [8.807, 7.499, 6.54], [10.143, 7.243, 7.404], [4.354, 6.725, 5.467], [8.76, 10.011, 13.862], [7.373, 3.149, 14.864], [9.657, 5.144, 9.124], [9.003, 0.622, 8.124], [7.481, 0.161, 7.694], [3.238, 5.455, 12.646], [3.969, 4.966, 23.37], [5.119, 3.215, 23.795], [8.193, 8.156, 19.712], [8.123, 1.429, 19.76], [0.009, 6.198, 18.678], [0.108, 10.125, 18.453], [10.369, 3.225, 23.799], [1.334, 10.008, 20.105], [6.74, 6.683, 20.098], [0.034, 3.501, 16.47], [2.677, 3.223, 23.746], [9.278, 6.544, 20.204], [5.44, 4.967, 21.981], [8.529, 6.15, 17.708], [9.891, 8.16, 18.285], [5.438, 8.468, 21.979], [10.366, 10.224, 23.794], [5.972, 10.223, 18.292], [7.924, 10.222, 23.745], [7.966, 8.472, 21.787], [5.44, 1.47, 21.976], [6.62, 10.306, 20.161], [2.674, 10.22, 23.742], [9.02, 10.023, 19.744], [1.648, 5.05, 18.122], [2.718, 1.475, 21.787], [7.066, 4.129, 17.696], [2.716, 8.474, 21.782], [1.91, 9.081, 17.804], [5.116, 10.219, 23.792], [5.114, 6.717, 23.794], [4.949, 0.905, 16.971], [2.366, 9.645, 13.696], [1.304, 10.225, 22.269], [3.012, 0.363, 17.264], [7.967, 4.971, 21.79], [10.365, 6.721, 23.795], [3.85, 6.852, 19.176], [7.922, 6.725, 23.745], [8.931, 7.356, 13.204], [6.558, 3.219, 22.27], [5.394, 2.967, 17.539], [1.308, 3.225, 22.271], [4.086, 9.858, 18.87], [4.514, 3.99, 18.976], [7.969, 1.474, 21.788], [7.084, 8.621, 17.94], [7.926, 3.222, 23.746], [2.978, 4.989, 19.647], [3.967, 8.468, 23.368], [9.217, 8.472, 23.373], [7.801, 4.995, 19.484], [6.554, 6.718, 22.27], [9.22, 4.971, 23.374], [2.673, 6.724, 23.738], [3.972, 1.468, 23.37], [1.472, 6.802, 20.088], [0.796, 3.011, 18.35], [6.555, 10.22, 22.269], [0.189, 8.474, 21.983], [1.696, 3.371, 20.122], [7.113, 3.202, 20.2], [2.903, 2.453, 17.371], [9.343, 4.687, 13.722], [9.221, 1.474, 23.374], [2.708, 8.515, 19.607], [0.19, 1.477, 21.983], [2.718, 4.969, 21.785], [1.303, 6.723, 22.266], [9.725, 4.31, 19.007], [0.618, 9.323, 14.37], [0.188, 4.973, 21.981], [5.094, 7.269, 14.607], [9.744, 6.435, 15.498], [6.749, 5.642, 12.11], [2.414, 3.489, 14.062], [9.921, 1.672, 19.003], [9.516, 2.646, 13.118], [10.396, 1.37, 14.618], [8.711, 8.304, 10.705], [8.527, 7.96, 16.465], [1.606, 2.388, 15.512], [8.66, 4.453, 16.143], [6.468, 5.459, 14.168], [5.015, 3.871, 15.833], [3.119, 2.966, 11.581], [6.978, 1.468, 18.135], [4.723, 6.886, 17.18], [2.838, 0.284, 15.254], [1.063, 1.033, 17.342]]}, "structure_after_r2SCAN": {"cell_angstrom": [10.5, 10.5, 29.0], "elements": "O O O O O Si Si Si Si O Si Si O O O O O O O O Si Si O O Si Si O O O O Si O O Si Si O O Si O O Si Si Si Si O Si O O O O O O Si Si O O O Si O O O O O Si O O O O O Si O O Hf O Hf Hf Hf Hf O O O O O O O O O O O Hf O O O O O O O O O O O O O O Hf Hf Hf O O O O O Hf Hf Hf O O O O O Hf Hf Hf Hf Hf Hf O Hf O Hf Hf O O O O O Hf Hf O O Hf O O O Hg O Hg O O Lu O Hg Lu Lu Lu O O O O Hg O O", "tags": "011010011110010011100101011000111100001111111011100001110000000000111001221111211121211221222121121212211212212121211212122122221122111121222112111111111111111111", "positions_angstrom": [[1.5, 6.109, 8.536], [0.62, 2.497, 11.811], [8.212, 1.54, 12.163], [9.453, 1.032, 5.209], [9.981, 9.808, 16.444], [4.208, 8.184, 6.214], [9.647, 2.476, 6.004], [10.171, 6.165, 14.054], [10.186, 10.254, 14.895], [6.326, 0.935, 10.448], [8.151, 4.553, 9.379], [3.072, 6.487, 8.402], [7.533, 4.379, 7.905], [7.424, 8.834, 12.178], [8.498, 3.562, 5.59], [2.8, 2.696, 7.528], [2.153, 1.47, 9.79], [1.138, 6.305, 13.42], [4.222, 9.569, 10.775], [9.347, 2.106, 7.567], [7.524, 4.675, 6.319], [8.105, 8.57, 13.59], [7.769, 8.031, 7.647], [2.674, 7.94, 12.058], [6.704, 9.218, 7.677], [10.482, 6.506, 8.804], [7.205, 8.116, 14.908], [3.265, 4.152, 5.444], [8.193, 6.123, 5.934], [9.105, 8.671, 5.407], [2.031, 1.921, 11.352], [5.269, 3.406, 13.24], [8.918, 0.651, 9.742], [6.202, 3.869, 14.524], [9.963, 10.041, 5.72], [0.976, 9.902, 5.201], [5.645, 8.907, 6.492], [2.952, 1.328, 8.392], [7.361, 5.693, 10.216], [2.333, 0.604, 12.315], [4.086, 7.937, 11.056], [2.667, 6.655, 13.154], [7.835, 1.562, 10.631], [3.687, 3.755, 12.928], [10.434, 7.584, 9.988], [2.338, 2.895, 5.971], [8.006, 3.106, 10.103], [3.688, 6.91, 9.867], [5.19, 7.411, 12.055], [3.351, 7.867, 7.567], [0.69, 3.065, 5.839], [9.98, 10.101, 7.342], [4.397, 5.188, 6.082], [5.249, 10.418, 9.804], [5.991, 9.146, 9.116], [3.24, 7.548, 14.438], [5.934, 4.643, 5.879], [2.359, 10.478, 5.816], [3.961, 5.355, 7.65], [3.424, 9.337, 5.394], [2.252, 0.192, 7.448], [2.692, 1.472, 5.221], [4.458, 0.77, 8.656], [8.807, 7.499, 6.54], [10.143, 7.243, 7.404], [4.354, 6.725, 5.467], [8.782, 9.911, 14.184], [7.639, 3.169, 14.847], [9.662, 5.136, 9.131], [9.003, 0.622, 8.124], [7.481, 0.161, 7.694], [3.526, 5.384, 12.713], [4.218, 4.799, 23.408], [5.368, 3.048, 23.832], [8.456, 8.06, 19.761], [8.263, 1.249, 19.8], [0.238, 6.103, 18.676], [0.373, 10.024, 18.512], [10.618, 3.057, 23.836], [1.602, 9.826, 20.132], [6.978, 6.555, 20.125], [0.276, 3.328, 16.451], [2.926, 3.055, 23.783], [9.54, 6.398, 20.23], [5.689, 4.799, 22.018], [8.719, 6.091, 17.761], [10.144, 8.056, 18.33], [5.688, 8.301, 22.016], [10.615, 10.056, 23.831], [6.173, 10.035, 18.294], [8.173, 10.055, 23.782], [8.215, 8.304, 21.824], [5.689, 1.302, 22.013], [6.896, 10.086, 20.168], [2.923, 10.052, 23.779], [9.312, 9.893, 19.824], [1.816, 4.861, 18.144], [2.967, 1.307, 21.824], [7.063, 4.217, 17.727], [2.966, 8.306, 21.819], [2.139, 8.914, 17.821], [5.365, 10.051, 23.829], [5.363, 6.549, 23.831], [5.226, 0.478, 16.787], [2.507, 9.629, 13.508], [1.554, 10.057, 22.306], [3.268, 0.097, 17.181], [8.216, 4.803, 21.827], [10.614, 6.554, 23.832], [4.054, 6.664, 18.953], [8.171, 6.558, 23.782], [9.218, 7.359, 13.459], [6.807, 3.051, 22.306], [5.373, 2.679, 17.478], [1.557, 3.058, 22.308], [4.325, 9.68, 18.888], [4.657, 3.778, 19.002], [8.218, 1.307, 21.825], [7.34, 8.478, 17.962], [8.175, 3.055, 23.783], [3.114, 4.797, 19.675], [4.216, 8.3, 23.405], [9.466, 8.304, 23.41], [8.077, 4.864, 19.62], [6.803, 6.551, 22.307], [9.469, 4.804, 23.411], [2.922, 6.556, 23.775], [4.221, 1.301, 23.407], [1.755, 6.618, 20.089], [0.886, 2.886, 18.38], [6.804, 10.052, 22.306], [0.438, 8.306, 22.02], [1.859, 3.211, 20.125], [7.4, 3.07, 20.23], [3.425, 2.195, 17.19], [9.578, 4.695, 13.846], [9.47, 1.306, 23.411], [2.944, 8.352, 19.617], [0.439, 1.31, 22.02], [2.967, 4.801, 21.822], [1.552, 6.555, 22.303], [9.862, 4.19, 18.881], [0.752, 9.268, 14.149], [0.437, 4.805, 22.018], [5.28, 7.495, 14.527], [10.097, 6.33, 15.675], [6.846, 5.626, 12.144], [2.691, 3.4, 14.108], [9.997, 1.534, 18.905], [9.579, 2.639, 13.191], [10.598, 1.282, 14.592], [8.779, 8.256, 10.799], [8.83, 7.885, 16.521], [1.888, 2.233, 15.506], [8.935, 4.382, 16.221], [6.524, 5.46, 14.202], [5.254, 3.732, 15.832], [3.265, 2.978, 11.574], [6.982, 1.391, 18.239], [5.701, 5.9, 17.886], [2.934, 0.1, 15.187], [1.438, 0.974, 17.506]]}, "run_times": ["melt and quench of 2 cells with the learned potential PET-MAD, 64 runs (162 atoms): 2,402 to 5,779 s each on 4 vCPUs (AMD EPYC, Intel Xeon).", "r²SCAN relaxation, 122 runs (162 atoms): 155 to 1,559 s each on 16 vCPUs (AMD EPYC, Intel Xeon).", "HSE06 single point, 3 runs (162 atoms): 502 to 911 s each on 16 vCPUs (AMD EPYC, Intel Xeon)."]}